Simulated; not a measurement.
{"formula": "V2RhGa", "space_group": "I4/mmm", "property": "orbital make-up of the electronic states", "method": {"name": "r²SCAN, with Löwdin's projections of the states", "program": "our DFT code", "known_error": "In our tests on 61 crystals, our DFT code and VASP agreed within 0.05 eV on a centre and 1 point on a share nine times in ten, but another choice of orbitals often changes a share by 10 to 60% of itself, and typically moves a centre by 0.1 eV, or by 0.3 for an early metal's d and 0.7 for a metal's p."}, "notes": ["Our DFT code projects the states on free atoms' orbitals, made orthogonal by Löwdin's method, and our own script averages over energy, so counts and shares are approximate.", "A shell's centre is the mean energy of the middle 80% of its filled states, over all its element's atoms, and its marks are the means around their 10% and 90% points. Its count includes its share of the bonds, so a formally empty shell has one too.", "Energies are from the Fermi level, and states are counted down to −12 eV, or −17 for V 3d, Ga 4s and Ga 4p. A shell may have gaps between its marks, so its centre is a mean and needn't be a level. Weight in a distant band can pull a mark far out, and the centre too.", "Densities of states are of both spins, and are converged to about 5%, except beside narrow peaks and in dips. Those at the Fermi level are averaged over about 0.1 eV, so beside a steep edge they take in its tail.", "The rest of the states lies in shells that aren't named, such as most elements' outer s, or in no orbital, as between the atoms. Most metals' empty p shells aren't projected on, so their neighbours' counts and shares take in part of that weight.", "The remaining notes are on the crystal's structure and ground state.", "r²SCAN can give a metal moments that are too large, or that the real one lacks, and can choose the wrong order."], "values": {"filled_shells": {"V 3d": {"electrons_per_atom": 3.9, "centre_eV": -1.62, "lower_mark_eV": -3.9, "upper_mark_eV": -0.4}, "Rh 4d": {"electrons_per_atom": 8.3, "centre_eV": -3.26, "lower_mark_eV": -5.1, "upper_mark_eV": -1.3}, "Ga 4s": {"electrons_per_atom": 1.1, "centre_eV": -7.52, "lower_mark_eV": -8.9, "upper_mark_eV": -3.2}, "Ga 4p": {"electrons_per_atom": 2.5, "centre_eV": -3.47, "lower_mark_eV": -5.8, "upper_mark_eV": -0.9}}, "states_at_the_fermi_level_per_eV_per_atom": 0.38, "mean_states_per_eV_per_atom_in_ranges_from_the_fermi_level": {"−1.5 to 0 eV": 1.0, "−0.3 to 0 eV": 0.59, "0 to 0.3 eV": 0.43, "0 to 1.5 eV": 0.75}, "shares_at_the_fermi_level_percent": {"V 3d": 61, "Rh 4d": 29, "Ga 4p": 6, "the rest": 4}, "states_at_the_fermi_level_per_eV_per_atom_of_its_element": {"V 3d": 0.46, "Rh 4d": 0.43, "Ga 4s": 0.007, "Ga 4p": 0.088}}, "structure": {"cell": {"a": 4.14, "c": 12.553}, "sites": [["V", "4c", 0, 0.5, 0], ["V", "4e", 0, 0, 0.1194], ["Rh", "4d", 0, 0.5, 0.25], ["Ga", "4e", 0, 0, 0.3702]], "relaxed_in": "r²SCAN", "starting_structure": "a calculated one from the Alexandria database"}, "ground_state": {"method": "r²SCAN", "program": "our DFT code", "energy_above_hull_meV_per_atom": 8, "magnetic_order": "antiferromagnetic"}, "notes_on_the_results": {"notes": ["Within 1.5 eV of the Fermi level the density of states, per eV and atom and averaged over about 0.1 eV, is highest (1.35) at −1.20 eV. Within 1.5 eV of the Fermi level it is lowest (0.38) at the Fermi level."]}, "run_times": {"this_property": ["Our DFT code, r²SCAN single point with density of states (8 atoms, 9×9×9 k-mesh, 17×17×17 k-mesh for the density of states, spin-polarised): 70 s on 16 vCPUs (AMD EPYC)."]}}